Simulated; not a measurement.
{"what": "Modifying a surface, as before an etch: added HF, on bare Si(111), with adatoms and rest atoms (2×2)", "coverage": "1 HF molecule in the cell, which is 0.7 per nm², or 1/12 for each (1×1) cell of the unreconstructed face", "series": "The coverage changes, through 1, 3, 6, 9 and 12 in the cell.", "method": "Plane-wave PAW DFT in our DFT code, with a smooth cutoff centred on 570 eV, a Γ-centred 3×3 mesh, a dipole correction, and Gaussian smearing of 0.02 eV, extrapolated to zero. Slabs and gases were relaxed in r²SCAN+rVV10. RPBE, rev-vdW-DF2 and HSE06 are single points on the r²SCAN+rVV10 structures and lattice, and of those only rev-vdW-DF2 has dispersion. The cell keeps the untreated lattice, so a modified layer can be strained. Energies have no zero-point, thermal or spin–orbit terms, and none is a barrier. Each slab's energy had a search for lower electronic states, spin-polarised ones included (a lighter one in HSE06). Each gas is the lowest of a few shapes, in each functional's own lowest spin, which needn't be the measured ground state.", "starting_surface": "H₁₂Si₇₅, over 153.5 Å². The slab was cut from the bulk crystal, with 3 bilayers, adatoms on T4 sites and an H-capped back. The lowest bilayer and its H are held. The (2×2) pattern is a model of the real face's larger 7×7 reconstruction.", "search": "Basin hopping with short anneals, on the learned potentials PET-MAD-XS and PET-MAD-S (1.6), which have no spin, tried 4,063 structures, with the added atoms on the surface, in its bonds and beneath it. The lowest structures at a neighbouring coverage (after a further search) and with other added elements were also tried here, first on a learned potential. The structure shown was missed by this coverage's own search, and made from the lowest with another element in the added one's place. The surface's own atoms could move, but none was added or lost. A structure didn't count if a molecule had come off (but for a hydride that hydrogen bonds hold), if two like added atoms had bonded, if one lay among the held atoms, or if it stood over 6 Å above the starting top. DFT calculated 12 of them and relaxed 9, with PET-MAD-S choosing the optimiser's steps. The lowest in this cell needn't be the real surface's form, nor one that it can reach.", "known_errors": "This kind's check against measurements passed for structures, and missed for energies and levels. In r²SCAN+rVV10, 25 bond lengths of adatoms on metals, Si and Ge were off by a mean 1.3% (0.03 Å), and the commonest site was right in all 30 layers, though for I on Ni(100) the lowest structure was a rebuilt one, and not the measured overlayer. It overbound H, O, Cl and I on metals by a mean 12% of the bond to the free atom (0.41 eV in 14 cases, against a mark of 8%), and by 28% in the four with a halogen. On those 14, rev-vdW-DF2 erred by 12% and RPBE by 5%. They take the lowest calculated coverage, which can be below the measured one. In r²SCAN+rVV10, eight changes of a work function, ionisation energy or electron affinity were off by a mean 38% (0.51 eV, against a mark of 25%), and 11 of 12 measured signs were right. The largest error was 87% (2.6 eV), for O on diamond, where the search found a rebuilt layer that the real surface needn't have. No binding energy was checked on a semiconductor. Against nine measured enthalpies of reactions among main-group gases, the bare electronic energies were off by a mean 2% (0.16 eV) in r²SCAN+rVV10, 8% in RPBE, 5% in rev-vdW-DF2 and 2% in HSE06. Against four of tungsten's fluorides, which also lack spin–orbit coupling, r²SCAN+rVV10 overbound by a mean 7% (0.9 eV). Removal energies haven't been checked against measurements, and aren't etch rates. They can jump by several eV between coverages, with how well the hole heals. Of about 1,600 whose remaining atoms another calculation also reached, a fifth were over 10% lower with the rest in its lowest known form. RPBE's removal energies can be far below the others'. In one test each on Si, TiN and HfO₂, relaxing the slabs in RPBE at its own volume raised them by 1, 5 and 19% (up to 0.65 eV), which closed under a fifth of that difference. A second search, twice as hard and from another seed, ended over 0.05 eV a cell above or below the first in 3 of 78 plain overlayers, and in 33 of 76 rebuilt layers. Those 33 differed by a median 3% of the mean reaction energy (0.04 eV), and four by over 10%. On the same structures and one k-point, VASP differed from our DFT code by a mean 0.7% in both 173 reaction energies (0.01 eV) and 100 removal energies (0.03 eV). Lower structures can still have been missed. A rebuilt layer's shift of levels depends on the structure that its search ended in, which all the methods share. In 76 such layers a second search moved it by a mean 22% (0.24 eV) in r²SCAN+rVV10, and by up to 2 eV, with a change of sign. It moved 78 plain overlayers' shifts by a mean 4%, and seven of those by 0.05 to 0.5 eV.", "lowest_structure_in_r²SCAN+rVV10": "Back bonds broken in the cell: 6. Added atoms that lie beneath a neighbour: 0. Atoms other than H, N, O, S and halogens that lie over 1.2 Å from the starting places that they best match: 2 Si (up to 3.8 Å). Still whole: 0 of the 1 HF. New bonds among the surface's own atoms: 6 Si–Si.", "reaction_energies_eV (negative is downhill)": [{"reaction": "HF(g) → HF(surface, split or whole)", "mean_from_the_starting_surface": {"r²SCAN+rVV10": -3.22, "RPBE": -2.63, "rev-vdW-DF2": -2.82, "HSE06": -3.13}, "methods_on_its_sign": "they agree"}], "taking_off_an_atom": {"about": "The energy to take one atom of the surface into the gas, alone or with ligands from within 5 Å. PET-MAD-S ranked up to 12 unlike atoms that have enough within that reach, mostly with only their own and the nearest others, and DFT relaxed what the easiest of those left behind. That had no further search, so each value is an upper bound on its reaction's energy in this cell. A lone atom was taken from a modified site. Bonds and moves are net changes, since a like atom can drop into the hole. Only these products were tried.", "from_this_surface": [{"leaves_as": "SiF(g)", "its_unpaired_electrons_in_r²SCAN+rVV10": 1, "energy_eV": {"r²SCAN+rVV10": 4.85, "RPBE": 4.44, "rev-vdW-DF2": 4.82, "HSE06": 4.7}, "methods_on_the_sign": "they agree", "bonds_cut": {"Si–Si": 4, "Si–F": 1}, "its_ligands": "It had none of its 1 ligand, and took 1 from other atoms.", "atoms_tried": 10, "largest_move_of_the_rest_Å": 0.47, "with_the_rest_in_its_lowest_known_form": {"about": "Another calculation reached a lower structure of the remaining atoms, by taking SiF off the surface with added HF (1 in the cell), in another structure of that surface. Getting there from this one may take several hops, which weren't calculated.", "energy_eV": {"r²SCAN+rVV10": 4.71, "RPBE": 4.19, "rev-vdW-DF2": 4.52, "HSE06": 4.56}}}], "from_the_starting_surface": [{"leaves_as": "Si(g)", "its_unpaired_electrons_in_r²SCAN+rVV10": 2, "energy_eV": {"r²SCAN+rVV10": 5.23, "RPBE": 4.85, "rev-vdW-DF2": 5.2, "HSE06": 5.11}, "methods_on_the_sign": "they agree", "bonds_cut": {"Si–Si": 4}, "atoms_tried": 5, "largest_move_of_the_rest_Å": 0.53}]}, "the_modified_layer": {"about": "All in r²SCAN+rVV10, as means over each group. For the surface's own atoms, two numbers are the values before and after the modification. Bonds are judged by distance. A back bond joins two of the starting surface's atoms, other than H and terminal groups, and counts as broken once it's 25% longer or another atom has gone into it. ICOHP (more negative for a stronger covalent bond, and not a bond energy) and the bond order ICOBI come from our DFT code's own, still provisional projection, and compare only between bonds of the same elements. Bader's charges are left out where their basins are in doubt. Löwdin's depend on the projection, and show only trends.", "added_atoms": [{"atoms": "1 F, bonded to 1 Si", "height_over_those_Å": 1.62, "Bader_charge_e": -0.88, "Löwdin_charge_e": -0.48, "F–Si": {"length_Å": 1.616, "ICOHP_eV": -7.87, "ICOBI": 0.64}}, {"atoms": "1 H, bonded to 1 Si", "height_over_those_Å": 1.49, "Bader_charge_e": -0.66, "Löwdin_charge_e": -0.04, "H–Si": {"length_Å": 1.494, "ICOHP_eV": -5.96, "ICOBI": 0.94}}], "lowest_and_highest_added_atom_over_the_starting_top_Å": [0.37, 0.47], "mean_distance_to_the_nearest_like_added_atom_Å": {"H": 13.31, "F": 13.31}, "the_surface's_atoms": [{"atoms": "1 Si, bonded to 1 F of the added atoms", "rise_Å": 0.14, "Bader_charge_e": [-0.13, 0.83], "change_of_Löwdin_charge_e": 0.64, "back_bonds_an_atom": {"before": 4.0, "kept": 3.0, "broken": 1.0}, "kept_back_bonds": {"to": "Si", "length_Å": [2.398, 2.374], "ICOHP_eV": [-5.01, -5.53], "ICOBI": [0.873, 0.892]}}, {"atoms": "1 Si, bonded to 1 H of the added atoms", "rise_Å": -0.42, "Bader_charge_e": [0.35, 0.71], "change_of_Löwdin_charge_e": 0.34, "back_bonds_an_atom": {"before": 3.0, "kept": 3.0}, "kept_back_bonds": {"to": "Si", "length_Å": [2.354, 2.371], "ICOHP_eV": [-5.51, -5.43], "ICOBI": [0.965, 0.93]}}], "broken_back_bonds_in_the_cell": 6, "the_cell's_net_and_summed_absolute_moments_μB": {"after": [-0.0, 1.5]}}, "levels_eV": {"about": "The edges are the highest filled and lowest empty levels on the mesh, from the vacuum over the top face. The whole slab's are often states of its untreated back, so the upper half's take only levels with a third or more of their weight above about the starting slab's middle, and can jump by 1 eV or more as a level crosses that share. They are a thin slab's, which may be surface states, and aren't the bulk's ionisation energy or electron affinity.", "edges": {"r²SCAN+rVV10": {"before": {"whole_slab": [-5.07, -4.35], "upper_half": [-5.07, -4.35]}, "after": {"whole_slab": [-4.78, -4.49], "upper_half": [-4.78, -4.49]}}, "HSE06": {"before": {"whole_slab": [-5.21, -4.15], "upper_half": [-5.21, -4.15]}, "after": {"whole_slab": [-4.9, -4.36], "upper_half": [-4.9, -4.36]}}}, "rise_of_the_vacuum_level_over_the_held_atoms'_potential": {"r²SCAN+rVV10": 0.05, "RPBE": 0.07, "rev-vdW-DF2": 0.07, "HSE06": 0.09}}, "other_structures": {"others_that_r²SCAN+rVV10_relaxed_to_within_0.01_to_0.2_eV_a_cell": 0, "some_with_other_sites_or_bonds (which needn't be the next lowest)": [{"r²SCAN+rVV10_energy_above_this_one_eV_a_cell": 0.25, "added_atoms": "1 F bonded to 1 Si; 1 H bonded to 1 Si. Broken bonds of the surface's own: 0."}, {"r²SCAN+rVV10_energy_above_this_one_eV_a_cell": 0.52, "added_atoms": "1 F bonded to 1 Si; 1 H bonded to 1 Si. Broken bonds of the surface's own: 2. New ones: 1."}]}, "structure": {"about": "Relaxed in r²SCAN+rVV10, in Cartesian Å, and without its 60 deepest atoms.", "cell": [[13.315, 0.0, 0.0], [-6.657, 11.531, 0.0], [0.0, 0.0, 29.0]], "added": ["F 8.88 0.05 12.20", "H 8.87 3.81 12.10"], "others": ["Si 4.46 7.65 11.97", "Si -2.20 7.73 11.97", "Si 1.12 1.92 11.77", "Si 5.58 1.92 10.99", "Si 8.86 3.82 10.60", "Si 8.85 0.03 10.59", "Si 5.48 9.40 10.54", "Si -1.18 5.97 10.54", "Si 2.44 7.66 10.54", "Si -4.22 7.71 10.54", "Si 5.46 5.89 10.53", "Si -1.20 9.49 10.52", "Si -0.97 1.92 10.48", "Si 2.15 0.13 10.46", "Si 2.15 3.71 10.46", "Si 4.47 0.09 9.94", "Si 4.47 3.76 9.94", "Si 7.77 9.59 9.94", "Si 1.11 5.78 9.94", "Si 7.79 5.82 9.91", "Si 1.13 9.55 9.91", "Si -2.20 3.91 9.89", "Si 4.47 11.47 9.89", "Si 7.66 1.93 9.84", "Si 4.46 7.65 9.36", "Si -2.20 7.72 9.36", "Si 1.09 1.92 9.34"]}, "run_times": ["r²SCAN+rVV10 relaxation of the starting surface in our DFT code, with other functionals' single points (87 atoms): 509 s on 16 vCPUs (AMD EPYC).", "r²SCAN+rVV10 relaxations of a gas in our DFT code, with other functionals' single points, 3 runs (1 to 2 atoms): 470 to 1,851 s each on 8 vCPUs (AMD EPYC).", "r²SCAN+rVV10 relaxations with the treatment undone, in our DFT code (87 atoms): 391 s on 16 vCPUs (AMD EPYC 9755).", "r²SCAN+rVV10 relaxations of the surfaces that products leave behind, in our DFT code, with other functionals' single points, 3 runs (86 to 87 atoms): 1,273 to 4,550 s each on 16 vCPUs (AMD EPYC).", "HSE06 single points in our DFT code, from r²SCAN+rVV10's states, 3 runs (87 atoms): 37 to 68 s each on one H100.", "basin hopping on the learned potentials PET-MAD-XS and PET-MAD-S (1.6), 3 runs (89 atoms): 660 to 936 s each on 16 vCPUs (AMD EPYC, Intel Xeon).", "r²SCAN+rVV10 relaxations of a coverage's candidates in our DFT code, with other functionals' single points, 2 runs (89 atoms): 2,253 to 6,933 s each on 16 vCPUs (AMD EPYC, Intel Xeon).", "relaxations with a learned potential, and not DFT, 4 runs (89 atoms): 1 s each on one shared H100."]}